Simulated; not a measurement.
{"step": "Si3H8* → SiH3SiH2* + SiH3*", "covered_by": "iPr-dad*, 1 in the cell, or 0.6 a nm²", "abbreviations": {"iPr-dad": "1,4-diisopropyl-1,4-diazabutadiene, C8H16N2"}, "face": "CoSi(100)", "about": "Part of a network of reactions for the thermal atomic layer deposition of CoSi on itself. The slab was cut from the crystal at rev-vdW-DF2's lattice (a = 4.419 Å), and is 7.5 Å thick, with its lowest 50% of atoms held and Co and Si outermost. In rev-vdW-DF2 it had the lowest surface energy, by only 1 to 3%, of 29 endings of 6 low-index faces that aren't polar, each in its smallest cell, at chemical potentials midway between those of the film's equilibria with its two neighbouring solids. In rev-vdW-DF2's tests of this slab with Cl, CO and an adatom, a finer k-mesh than the energies' moved an energy of adsorption by up to 0.008 eV (0.5%), a wider cell (where the site was the same) by 0.005 eV (0.3%), and more held layers by 0.01 eV (0.7%), where the percentages are of those energies' mean size. The clean slab has no moment in rev-vdW-DF2, but r²SCAN+rVV10 has a magnetic state that is 20 meV an atom lower, which isn't used.", "method": "Plane-wave PAW DFT in our DFT code. rev-vdW-DF2 made the structures and vibrations, from starts that learned potentials proposed, and r²SCAN+rVV10, optB88-vdW and RPBE are single points on those structures. optB88-vdW is close kin to rev-vdW-DF2, so their agreement shows little. RPBE has no dispersion, so it binds large fragments too weakly, to the slab and to each other. A star marks what is adsorbed. Energies are electronic, with no zero-point energy unless they say so. PET-MAD ran with D3 dispersion. The slab is Co64Si64, with its lowest 64 atoms held, in a cell of 1.56 nm² by 25 Å, with a dipole correction. Its k-mesh is 2×2 shifted for structures and 2×2 shifted for energies, which are extrapolated from a Gaussian smearing of 0.2 eV. Each energy had a search for lower electronic states. rev-vdW-DF2's also tested for a magnet, and the other methods have spin only where it found one. In a bond or a structure the slab's atoms are marked (s) and the layer's (l), and z is from the slab's highest atom under the layer alone. Atoms count as bonded within 1.22 times the sum of their covalent radii plus 0.1 Å, and hollows of different stacking aren't told apart. Wavenumbers are with the slab held still, so by the reduced mass the stretch of a bond to one of its atoms is too low, by up to about half where that atom is much the lighter. The layer is held still too, so the stretch of a heavy atom's bond to one of its light atoms can be several times too low. The layer's copies are spectators, and whatever the equation names is added to them. Every structure has that same count, which stay whole on the slab but are arranged anew, and its energy is taken against the layer alone, as its own search arranged it, which needn't be the lowest way. What is added can squeeze the spectators into the rest of a small cell, which can cost more than on a wide face at this coverage. Only a metal atom that is added, bare or in a complex, may bond to spectators, and not if one of its ligands is their like. Any other bond to one counts as another species, and so as another step. Whether such a layer would form, or last at a process's temperature, isn't tested here. Each reactant and product is at its lowest found, in a cell of its own with the whole layer. But Si3H8* was sought by landing the free molecule, so a lower form may lie behind a barrier. A path may pass through such a form, and the values still count from the given one.", "the_layer_alone_in_rev-vdW-DF2": {"copies_by_their_bonds": {"C to 1 Co; C to 1 Co and 1 Si; N to 1 Co and 1 Si; N to 1 Si": 1}}, "search": "The learned potential PET-MAD began 18 scans and 40 guesses with the bonds half made, tried tops in 80 further arrangements of the spectators, and refined the lowest. DFT tried 3 of its lowest paths, and a lower one may exist. Moves between sites, of the spectators too, are taken to be faster than the step.", "known_errors": ["Against 15 barriers of small molecules on Ru, Rh, Ir and NiAl, derived from measurements (three are those of functionals that match molecular beams, one of them RPBE), the mean absolute error was 0.41 eV (46% of the mean size) in rev-vdW-DF2, 0.50 (55%) in r²SCAN+rVV10, 0.35 (39%) in optB88-vdW and 0.16 (18%) in RPBE. On average rev-vdW-DF2 put the 7 from the gas 0.56 eV (77%) too low, the 5 splittings on the surface 0.29 eV (31%) too low and the 3 recombinations 0.28 eV (22%) too high. In rev-vdW-DF2, 29 differences between them of over 0.2 eV (0.87 on average) were 58% off, and 86% had the right sign. So rev-vdW-DF2 missed our pass mark (0.2 eV and 25%, with differences under 50% off and 85% right in sign). RPBE met it. Trends between faces are barely tested. No measured case had a halogen, a precursor or a large ligand, or was on Mo or a silicide.", "That check is of clean faces. Among spectators only two values were checked, water's binding among O on Ru and CO's barrier to burning among O on Rh (with 0.44 of a layer, against the measured 0.5), and the mean absolute error was 0.18 eV (20% of the mean size) in rev-vdW-DF2, 0.33 (37%) in r²SCAN+rVV10, 0.18 (21%) in optB88-vdW and 0.27 (30%) in RPBE. These are too few for a pass.", "A lower arrangement may exist. A fragment that is no step's reactant has seldom had such a start.", "Of 161 random states and tops on covered faces, a search twice as long from another seed found one lower by over 0.1 eV for 29 (18%), by 1.12 eV at most, and only a higher one for 25. It found one for 1 of the 2 that had none.", "In 14 random cases with no spin in the narrower cells, VASP's r²SCAN+rVV10 gave the saddles' heights over their two ends within 0.008 eV of this program's on average (1.0% of their mean size), and 0.04 eV at worst."], "outcome": "The top is a saddle that was converged on DFT's forces, with a negative curvature along its mode. DFT relaxations from its two sides gave the structures before and after it. Those could stop at 0.05 eV/Å, so either may be a shelf and no true minimum.", "top_above_the_reactants_eV": {"covered": {"rev-vdW-DF2": 0.38, "r²SCAN+rVV10": 0.46, "optB88-vdW": 0.36, "RPBE": 0.45, "range": "0.10 eV, 24% of their mean size (0.10 eV without RPBE)"}}, "top_above_the_free_molecule_eV": {"covered": {"rev-vdW-DF2": -3.14, "r²SCAN+rVV10": -3.59, "optB88-vdW": -2.87, "RPBE": -1.4, "range": "2.19 eV, 80% of their mean size (0.72 eV without RPBE)", "signs": "agree"}, "clean": {"rev-vdW-DF2": -3.07, "r²SCAN+rVV10": -3.52, "optB88-vdW": -2.78, "RPBE": -1.66}}, "top_above_the_products_eV": {"covered": {"rev-vdW-DF2": 1.03, "r²SCAN+rVV10": 1.2, "optB88-vdW": 0.86, "RPBE": 0.99, "range": "0.34 eV, 33% of their mean size (0.34 eV without RPBE)"}, "clean": {"rev-vdW-DF2": 0.73, "r²SCAN+rVV10": 0.91, "optB88-vdW": 0.56, "RPBE": 0.7}}, "reaction_energy_eV": {"covered": {"rev-vdW-DF2": -0.65, "r²SCAN+rVV10": -0.74, "optB88-vdW": -0.5, "RPBE": -0.55, "range": "0.24 eV, 39% of their mean size (0.24 eV without RPBE)", "signs": "agree"}}, "rise_of_the_top_from_the_clean_face_eV": {"rev-vdW-DF2": -0.07, "r²SCAN+rVV10": -0.07, "optB88-vdW": -0.09, "RPBE": 0.26, "range": "0.35 eV, 286% of their mean size (0.02 eV without RPBE)", "signs": "differ, but only by RPBE's"}, "entrance": "PET-MAD pressed the molecule through the layer onto the slab and lifted it off in several ways, and DFT relaxed only the highest point of the lowest one or two, with the height of its centre held and springs that keep its bonds from stretching far, which can raise it. A point whose layer then moved by over 0.8 Å is passed over, so the easiest way in may be lower. It lay 6.4 Å from the slab, and at -0.12 eV against the free molecule in rev-vdW-DF2. So no clear barrier over the gas was seen, but the potential may hide one further in. The layer moved by up to 0.3 Å in that relaxation, so a point further in may lie higher.", "rates": {"about": "By transition-state theory, at kT/h over the highest in free energy of the top and the two sides, with no tunnelling, diffusion or count of equivalent paths. Where two fragments meet, a constant is per site, and is to be multiplied by both coverages. The adsorbate's atoms vibrate harmonically on a rigid slab, with imaginary modes and those under 50 cm⁻¹ raised to that, which understates the entropy of what is loosely bound. They leave out the layer's own vibrations and the entropy of its arrangements.", "°C": [200, 300, 400], "forward": {"rev-vdW-DF2_zero_point_change_to_the_top_eV": -0.01, "rev-vdW-DF2_prefactor_over_the_top_at_300_°C_per_s": "3.8e+12", "log10_rate_constant_per_s": {"rev-vdW-DF2": [8.6, 9.3, 9.8], "r²SCAN+rVV10": [7.7, 8.6, 9.2], "optB88-vdW": [8.8, 9.5, 10.0], "RPBE": [7.9, 8.8, 9.3], "range": [1.1, 0.9, 0.8], "range_without_RPBE": [1.1, 0.9, 0.8]}}, "backward": {"rev-vdW-DF2_zero_point_change_to_the_top_eV": -0.02, "rev-vdW-DF2_prefactor_over_the_top_at_300_°C_per_s": "1.3e+13", "log10_rate_constant_per_s": {"rev-vdW-DF2": [2.3, 4.2, 5.6], "r²SCAN+rVV10": [0.5, 2.7, 4.3], "optB88-vdW": [4.1, 5.7, 6.8], "RPBE": [2.7, 4.6, 5.9], "range": [3.6, 3.0, 2.5], "range_without_RPBE": [3.6, 3.0, 2.5]}}, "from_the_gas": {"about": "Of an ideal gas that is trapped at every collision, and then either leaves or takes this step, on 15 sites a nm². It assumes a free way to where the path begins, which may be a ready hole in the layer, so the real chance may be orders of magnitude lower.", "collisions_per_site_and_s_at_10_Pa": [8400.0, 7600.0, 7000.0], "log10_chance_per_collision_if_the_way_in_is_free": {"rev-vdW-DF2": [0.0, 0.0, 0.0], "r²SCAN+rVV10": [0.0, 0.0, 0.0], "optB88-vdW": [0.0, 0.0, 0.0], "RPBE": [0.0, 0.0, 0.0], "range": [0.0, 0.0, 0.0], "range_without_RPBE": [0.0, 0.0, 0.0]}}}, "in_rev-vdW-DF2": {"apart": {"Si3H8*": "Si to 1 Co; H to 1 Co (×3); Si to 1 Co and 1 Si (×2)", "SiH3SiH2*": "Si to 2 Co and 3 Si; H to 1 Co (×2); Si to 1 Co and 1 Si", "SiH3*": "Si to 2 Co and 2 Si; H to 1 Co"}, "along_the_path": {"before": {"eV_against_the_top_on_the_structures_mesh": -0.37, "parting_Si5–Si8_Å": 2.68, "bonded": "Si to 1 Co; H to 1 Co (×3); Si to 1 Co and 1 Si (×2)"}, "top": {"eV_against_the_top_on_the_structures_mesh": 0.0, "parting_Si5–Si8_Å": 3.52, "bonded": "Si to 1 Co; H to 1 Co (×3); Si to 1 Co and 2 Si; Si to 1 Co and 1 Si"}, "after": {"eV_against_the_top_on_the_structures_mesh": -0.25, "parting_Si5–Si8_Å": 4.26, "bonded": "Si to 1 Co; H to 1 Co (×3); Si to 1 Co and 1 Si (×2)"}}, "at_the_top": {"bonds_to_the_slab_Å": {"Si1–Co(s)": [2.29], "H4–Co(s)": [1.52], "Si5–Co(s)": [2.17], "Si5–Si(s)": [2.75, 2.89], "H7–Co(s)": [1.5], "Si8–Si(s)": [2.32], "Si8–Co(s)": [2.34], "H11–Co(s)": [1.57]}, "own_bonds_Å": {"Si1–H2": 1.51, "Si1–H3": 1.51, "Si1–H4": 1.85, "Si1–Si5": 2.39, "Si5–H6": 1.51, "Si8–H9": 1.5, "Si8–H10": 1.5, "Si8–H11": 1.71}, "bader_charge_e": -0.01, "bader_charges_e": {"Si1": 1.66, "Si5": 0.91, "Si8": 1.61}, "work_function_eV": {"the_layer_alone": 3.91, "with_it": 4.12}, "wavenumbers_cm-1": "132i 86 99 166 194 250 292 314 341 376 407 412 424 473 514 557 581 638 657 675 734 782 888 904 1091 1657 1831 1935 2018 2053 2068 2103 2115", "moment_of_the_cell_μB": {"the_layer_alone": 0.19, "with_it": 0}, "to_the_nearest_spectators_Å": ["H7–H(l) 2.05"], "structure_Å": "Si1 0.00 0.00 2.09; H2 -1.04 0.69 2.93; H3 0.66 -0.99 3.02; H4 -1.11 -1.31 1.40; Si5 1.80 1.55 1.83; H6 2.42 1.88 3.18; H7 2.78 3.10 1.23; Si8 -0.34 4.34 1.98; H9 0.76 4.70 2.94; H10 -1.55 3.92 2.76; H11 -0.68 5.96 1.51; Co(s) -0.67 -0.76 0.04; Si(s) 0.80 0.84 -0.78; Si(s) 3.45 0.26 0.05; Co(s) 2.48 2.39 -0.06; Si(s) 0.29 3.30 0.01; Co(s) -0.66 5.55 0.00; H(l) 4.63 2.90 2.10"}}, "notes": ["Some of the clean face's values are from a cell of another width."], "doubts": ["Some of these results are doubtful; see the notes after them."], "notes_on_the_results": {"doubts": ["In rev-vdW-DF2 1 of 4 starts of Si3H8* didn't stay as they were. The lowest of those became SiH3SiHSiH3* + H*, 0.06 eV above the given state, which may be short-lived.", "On PET-MAD 20 of 56 starts of Si3H8* broke up, so it may split where it reaches the slab, as most of those starts put it in a ready hole in the layer. Its state is only the lowest that stayed whole.", "SiH3* has a moment, but r²SCAN+rVV10 would make the whole slab a magnet. So that method ran without spin, and its energy includes rev-vdW-DF2's change with spin, of -0.00 eV.", "The layer alone has a moment, but r²SCAN+rVV10 would make the whole slab a magnet. So that method ran without spin, and its energy includes rev-vdW-DF2's change with spin, of -0.00 eV."]}, "run_times": ["a search for a fragment's layers with the learned potential PET-MAD (284 atoms): 8,229 s on 16 vCPUs (AMD EPYC).", "anneals by molecular dynamics, and relaxations with a learned potential, and not DFT (154 atoms): 117 s on one shared H100.", "relaxations with a learned potential, and not DFT (154 atoms): 3 s on one shared H100.", "rev-vdW-DF2 relaxation of a slab in our DFT code, 5 runs (154 atoms): 309 to 691 s each on 16 vCPUs (AMD EPYC).", "rev-vdW-DF2 single point on a slab in our DFT code, with a search for lower electronic states, 4 runs (154 to 165 atoms): 78 to 3,207 s each on 16 vCPUs (AMD EPYC, Intel Xeon).", "a search for a fragment's poses with the learned potential PET-MAD (139 atoms): 1,536 s on 16 vCPUs (AMD EPYC).", "a search for a step's saddles with the learned potential PET-MAD, 2 runs (139 to 165 atoms): 2,184 to 3,350 s each on 16 vCPUs (AMD EPYC, Intel Xeon).", "a search for a fragment's poses among spectators with the learned potential PET-MAD (165 atoms): 1,836 s on 16 vCPUs (AMD EPYC).", "rev-vdW-DF2 search for a saddle and its ends in our DFT code, with the learned potential PET-MAD choosing the steps (165 atoms): 1,418 s on 16 vCPUs (AMD EPYC).", "r²SCAN+rVV10 single point on a slab in our DFT code, with a search for lower electronic states, 2 runs (154 to 165 atoms): 317 to 601 s each on 16 vCPUs (Intel Xeon).", "optB88-vdW single point on a slab in our DFT code, with a search for lower electronic states, 2 runs (154 to 165 atoms): 69 to 1,054 s each on 16 vCPUs (AMD EPYC, Intel Xeon).", "RPBE single point on a slab in our DFT code, with a search for lower electronic states, 2 runs (154 to 165 atoms): 45 to 1,480 s each on 16 vCPUs (AMD EPYC, Intel Xeon).", "rev-vdW-DF2 force constants of an adsorbate by finite differences in our DFT code, 2 runs (165 atoms): 836 to 1,500 s each on 16 vCPUs (AMD EPYC, Intel Xeon)."]}